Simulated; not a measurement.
{"formula": "NaBaP3O9", "space_group": "P2_12_12_1", "property": "an insulator's quasiparticle gap, as photoemission measures it", "method": {"name": "G₀W₀, starting from the crystal as relaxed in r²SCAN", "program": "dft", "settings": {"start": "r²SCAN"}, "as_run": ["G₀W₀ from r²SCAN, by the DFT code, on the structure that r²SCAN relaxed in the DFT code, with the screening's full dependence on frequency and without spin–orbit coupling or phonons."], "by_quantity": ["band gap, least direct gap: G₀W₀ from r²SCAN"], "in_general": "One step of many-body perturbation theory corrects a starting functional's band edges for screened exchange and correlation. Excitons, phonons and spin–orbit coupling, which usually lower absorption edges, are left out. Started from r²SCAN it averaged 0.1 eV above 24 simple solids' measured gaps, and started from HSE06 0.3, scattering by 0.2. From r²SCAN, shallow filled d levels left gaps too narrow, by 1.4 eV in CuCl and 0.5 in ZnO, probably partly because our basis is incomplete. The DFT code calculates the quasiparticle levels. Our own scripts extrapolate them in plane waves and k-points, interpolate the corrections onto the crystal's denser bands, and for heavy atoms may estimate spin–orbit coupling from its effect in r²SCAN.", "caveats": ["Leaving out phonons usually makes such a gap too wide, but G₀W₀ itself can fall short here, and the two errors then partly cancel: against measured gaps with the phonons' narrowing removed, G₀W₀ from r²SCAN was 0.3 eV too narrow in MgO and 0.9 in LiF."]}, "notes": ["G₀W₀ from r²SCAN, by the DFT code, on the structure that r²SCAN relaxed in the DFT code, with the screening's full dependence on frequency and without spin–orbit coupling or phonons."], "caution": "Some of these results are doubtful; see the notes after them.", "values": {"band_gap_by_G₀W₀_from_r²SCAN_in_eV": 9.26, "least_direct_gap_by_G₀W₀_from_r²SCAN_in_eV": 9.26, "excess_of_the_least_direct_gap_over_the_band_gap_by_G₀W₀_from_r²SCAN_in_eV": 0}, "structure": {"cell": {"a": 5.773, "b": 11.09, "c": 12.32}, "sites": [["Na", "4a", 0.102, 0.0245, 0.3647], ["Ba", "4a", 0.0965, 0.3925, 0.4176], ["P", "4a", 0.09, 0.2996, 0.6854], ["P", "4a", 0.1022, 0.6512, 0.6438], ["P", "4a", 0.115, 0.9121, 0.6292], ["O", "4a", 0.0106, 0.0611, 0.9275], ["O", "4a", 0.0218, 0.999, 0.5481], ["O", "4a", 0.0846, 0.1805, 0.7593], ["O", "4a", 0.0816, 0.4028, 0.7766], ["O", "4a", 0.1062, 0.7785, 0.58], ["O", "4a", 0.1224, 0.8038, 0.8846], ["O", "4a", 0.1576, 0.062, 0.1807], ["O", "4a", 0.169, 0.3741, 0.1943], ["O", "4a", 0.1845, 0.6931, 0.1271]], "relaxed_in": "r²SCAN", "starting_structure": "a measured one from the Crystallography Open Database"}, "notes_on_the_results": {"notes": ["Band gap by G₀W₀: 9.26 eV, direct, at Γ. Other k-points, in another valley or along a flat band, lie so near an edge in energy that whether the gap is direct is too close to tell. Taken at face value, the valence band is about as high at the zone-boundary point k = (0.5, 0, 0.5) as at Γ. Here k is in the reciprocal axes of the conventional cell.", "In r²SCAN, G₀W₀'s two edge states lie 6.32 eV apart. With bare exact exchange in place of r²SCAN's exchange and correlation they would lie 16.2 eV apart, so screening takes back 6.9 eV. The quasiparticles' weights Z are 0.81 at the top and 0.87 at the bottom.", "Convergence: 8 k-points, with the screening and the empty bands cut off at 100 eV, give an unconverged 8.70 eV. Extrapolating the mesh, from 4 and 8 points, changes that by −0.01 eV. Extrapolating the basis, by runs with harder PAW files and cutoffs of up to 260 eV on a coarser mesh, and by a remainder that is fitted to higher cutoffs in small cells, changes it by +0.57 eV. The numerical error is about ±0.09 eV, mostly from the basis.", "Leaving out phonons usually makes such a gap too wide, but G₀W₀ itself can fall short here, and the two errors then partly cancel: against measured gaps with the phonons' narrowing removed, G₀W₀ from r²SCAN was 0.3 eV too narrow in MgO and 0.9 in LiF. Spin–orbit coupling changes r²SCAN's gap by under 0.02 eV."], "on_the_method": {"caveats": ["The numerical error is about ±0.09 eV, mostly from the basis."], "uncertainty_of_the_calculation": {"band gap": "0.09 eV"}}}, "run_times": {"this_calculation": ["G₀W₀@r²SCAN quasiparticle energies with their ground state, 3 runs (56 atoms): from 24 s (2 k-points, 1,967 bands, 100 eV screening cutoff) to 2.3 min (4 k-points, 1,967 bands, 100 eV screening cutoff) on 16 vCPUs (AMD EPYC), summing to 3.5 min.", "G₀W₀@r²SCAN quasiparticle energies with their ground state, 3 runs (56 atoms): from 3.3 min (2 k-points, 3,972 bands, 165 eV screening cutoff) to 18 min (2 k-points, 7,684 bands, 260 eV screening cutoff) on 60 vCPUs (Intel Xeon), summing to 26 min.", "r²SCAN single point with band energies, 2 runs (56 atoms, 12 k-points): 13 s (bands at 2 k-points) and 17 s (bands at 3 k-points) on 16 vCPUs (AMD EPYC).", "r²SCAN+SOC single point with band energies (56 atoms, 12 k-points, with a search for the band edges over many further k-points): 1.9 min on 16 vCPUs (AMD EPYC).", "Together these used 27 vCPU-hours."]}}